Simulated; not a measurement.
{"formula": "V2C", "space_group": "P-3m1", "property": "core-level shift in X-ray photoemission", "of": {"line": "C 1s", "reference": "graphite, in space group 194"}, "method": {"name": "r²SCAN without spin–orbit coupling, with a core electron lifted to the Fermi level on one atom in a supercell of 54 atoms, and the valence electrons relaxed (ΔSCF). Our own script subtracts the reference crystal's result", "program": "VASP 6.6.1", "known_error": "In our tests on 43 lines of metals it missed the measured shifts by 0.3 eV on average, and Pd's and Pt's in intermetallics were about 0.6 too high."}, "notes": ["A positive shift is a higher binding energy than the reference's. The initial-state part is from the level's depth in the ground state, and the screening part is positive where the hole is screened less well than in the reference. Satellites, vibrations and surfaces are left out.", "The level's depth is from the crystal's own cell, and the screening part from two runs of the supercell with the same settings, with the hole and without. There the hole's atom is a species of its own, and the others may have softer PAW files.", "The reference was calculated at its measured structure.", "The remaining notes are on the crystal's structure and ground state.", "A real form can lie above another if it is made at high pressure or temperature. DFT can also misrank two forms, as r²SCAN puts rutile above anatase, and hcp Co above bcc."], "caution": "The crystal's structure or ground state is in some doubt; see the notes after the results.", "structure": {"cell": {"a": 2.877, "c": 4.502}, "sites": [["V", "2d", "1/3", "2/3", 0.2543], ["C", "1a", 0, 0, 0]], "relaxed_in": "r²SCAN", "starting_structure": "a calculated one from the Materials Project"}, "values": {"binding_energy_from_the_fermi_level_eV": 282.22, "binding_energy_shift_eV": -2.18, "initial_state_part_eV": -1.05, "screening_part_eV": -1.13, "counted_from": "the Fermi level", "reference_counted_from": "the Fermi level"}, "ground_state": {"method": "r²SCAN", "program": "our DFT code", "energy_above_hull_meV_per_atom": 12, "magnetic_order": "none"}, "notes_on_the_results": {"notes": ["The remaining notes are on the crystal's structure and ground state.", "The crystal lies 12 meV per atom above another structure of this formula, one built by analogy with a form of Nb₂C, in space group Pnma."]}, "run_times": {"this_property": ["VASP, r²SCAN ground state with its core levels, 2 runs: 23 s (4 atoms, 7,290 k-points) and 46 s (3 atoms, 7,935 k-points) on 16 vCPUs.", "VASP, r²SCAN ΔSCF core-level binding energy from a ground state and a core-hole run, 2 runs: 6.3 min (96 atoms, 48 k-points) and 9.8 min (54 atoms, 4×4×4 k-mesh) on 16 vCPUs (AMD EPYC).", "Together these used 4.6 vCPU-hours.", "Its runs, timed or not, include those on its reference."]}}